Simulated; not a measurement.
{"material": "amorphous Al₀.₉Ti₀.₁O₁.₅₅ on monolayer WS₂", "family": "amorphous insulators on monolayer channels", "design": {"channel": "WS2", "host": "Al", "guest": "Ti", "share": 0.1, "nitrogen": 0}, "what": "one periodic stack of amorphous Al₀.₉Ti₀.₁O₁.₅₅ and monolayer WS₂, with two interfaces", "formula": "Al46Ti5W12H8O83S24", "method": "A stack is periodic, with one perfect trigonal prismatic sheet of 12 formula units between the two faces of a film of the insulator. The film was melted and quenched alone by the learned potential PET-MAD, with every mass set to 25 u, and four hydrogens on each face, which extra anions balance (two H₂O in an oxide). Restraints kept it within 21 Å, the anions apart, and each hydrogen on an anion near its face. That potential, with D3's dispersion, laid the sheet on the film and set the stack's height. Then r²SCAN+rVV10 relaxed its atoms for up to about eight steps at Γ, and r²SCAN at one other k-point lined up the sheet and the film's middle by the potentials at their atoms. The insulator's edges are medians over 6 cells of the glass alone, which PET-MAD quenched and r²SCAN relaxed. They are from PBE0 with 1/ε∞ of exact exchange, in one snapshot of PET-MAD's zero-point and 300 K vibrations. The sheet is cut from the 2H crystal, as r²SCAN+rVV10 relaxes that. Its edges are the free sheet's in HSE06, each moved as spin–orbit coupling moves r²SCAN's. The code is our DFT code, but for the crystal, the spin–orbit shifts and the glass's ε∞, which are VASP's.", "check_against_measurements": {"summary": "This method failed its check, against 20 barriers for holes by photoemission on MoS₂ and WS₂ of one or more layers. A change of insulator was 1.31 eV off (root mean square), where 0.5 was allowed and predicting no change gives 1.28. The values were 1.0 eV off, and the worst, one each of TiO₂ and ZnO, 2.5 eV. Three changes of channel on silica were 0.95 eV off, against 0.57. Six conduction edges by internal photoemission were from 0.4 eV too low to 1.4 eV too high. These figures are from before hydrogen was tethered to the anions in the melt. The channel's gap, which the barrier for electrons subtracts, is unchecked, as are the density, the permittivity and the bonds.", "properties": {}}, "caveats": ["The barriers rest on the dipoles of the film's faces, which the potential and the assumed amount of hydrogen set, and the standard errors leave that out. The potential feels no long-range field, and nothing keeps a film unpolarised. So a stack's barriers are for the film's middle, between faces whose own can differ by 2 eV. An insulator that is grown on a sheet may meet it quite differently, and its screening of the sheet's gap isn't included.", "A stack has a gap if r²SCAN gives it over 0.3 eV at its one k-point. The others are averaged in, and the mean is unsound if they are the majority.", "By our own rule, a cell is partly crystallised if its cations' strongest Bragg peak is over half a perfect crystal's. Glassy ones have 0.15 to 0.4 of it, and some lie between.", "The hybrid's gaps of these glasses can miss those of real films by about 2 eV either way. Silica's is 9.9 eV against a measured 8.9 (Afanas'ev and Stesmans, 2000).", "The quick quench leaves defects in some films, such as molecules of water, or silicon with under four anions."], "against_photoemission": "This very pair wasn't compared. In the check's Al₂O₃ on monolayer WS₂, the barrier for holes is 0.32 eV above one group's measured value. This design may miss by another amount.", "this_stack": {"electron_barrier_ev": 2.276, "hole_barrier_ev": 2.605, "r2scan_gap_at_one_k_point_ev": 2.188}, "mean_of_all_stacks": {"electron_barrier_ev": 1.7, "hole_barrier_ev": 3.183, "percent_with_a_gap": 100.0}, "partly_crystallised": false, "strongest_bragg_peak_of_the_cations": 0.2, "closest_pair_across_without_hydrogen": {"atoms": "S–O", "angstrom": 2.86}, "hydrogens_on_no_anion": 0, "oxygens_with_two_or_more_hydrogens": 0, "quench_ps": 14.7, "structure_from_learned_potential": {"lattice_angstrom": [[10.97, 0.0, 0.0], [-5.485, 9.5, 0.0], [0.0, 0.0, 24.946]], "sites_fractional": [["W", 0.1667, 0.6935, 0.0582], ["S", 0.8334, 0.3582, 0.9951], ["S", 0.832, 0.36, 0.1203], ["W", 0.3332, 0.0251, 0.0574], ["S", 0.0004, 0.6918, 0.9944], ["S", 0.9995, 0.694, 0.1193], ["W", 0.1656, 0.1913, 0.0577], ["S", 0.8325, 0.8589, 0.9943], ["S", 0.8335, 0.8582, 0.1195], ["W", 0.3324, 0.5253, 0.0587], ["S", 0.0002, 0.1933, 0.9953], ["S", 0.9995, 0.191, 0.1209], ["W", 0.4994, 0.8589, 0.0578], ["S", 0.1634, 0.525, 0.9975], ["S", 0.1651, 0.5256, 0.1214], ["W", 0.4997, 0.3583, 0.0576], ["S", 0.1678, 0.0269, 0.9943], ["S", 0.1664, 0.0252, 0.1198], ["W", 0.6664, 0.6923, 0.0569], ["S", 0.3331, 0.359, 0.9961], ["S", 0.3322, 0.3574, 0.1203], ["W", 0.8332, 0.0254, 0.0576], ["S", 0.4978, 0.691, 0.9953], ["S", 0.5007, 0.693, 0.1201], ["W", 0.6662, 0.1918, 0.0578], ["S", 0.3333, 0.8583, 0.9952], ["S", 0.3334, 0.8598, 0.1207], ["W", 0.8333, 0.5255, 0.0571], ["S", 0.4998, 0.1921, 0.9949], ["S", 0.4997, 0.1922, 0.1202], ["W", 0.0002, 0.8596, 0.0565], ["S", 0.6658, 0.5247, 0.9945], ["S", 0.6671, 0.5265, 0.1192], ["W", 0.9979, 0.3574, 0.0588], ["S", 0.666, 0.0252, 0.9951], ["S", 0.6667, 0.0255, 0.1207], ["O", 0.1303, 0.9406, 0.4554], ["Al", 0.8117, 0.1108, 0.7547], ["O", 0.6182, 0.1506, 0.4597], ["O", 0.7557, 0.3691, 0.6543], ["Al", 0.6437, 0.4788, 0.8177], ["Al", 0.1643, 0.8253, 0.301], ["O", 0.0298, 0.1686, 0.5729], ["O", 0.34, 0.9755, 0.2851], ["O", 0.7081, 0.5674, 0.3058], ["O", 0.5193, 0.4434, 0.6822], ["O", 0.307, 0.497, 0.7062], ["O", 0.2118, 0.8889, 0.6708], ["Al", 0.121, 0.7355, 0.6179], ["O", 0.9254, 0.653, 0.4862], ["O", 0.5226, 0.5099, 0.8476], ["O", 0.27, 0.4858, 0.9001], ["O", 0.3067, 0.3321, 0.5192], ["O", 0.1811, 0.717, 0.478], ["Al", 0.1603, 0.3312, 0.5537], ["Al", 0.2921, 0.8557, 0.8064], ["O", 0.0034, 0.8351, 0.2866], ["O", 0.4966, 0.5228, 0.224], ["O", 0.2665, 0.7024, 0.6426], ["Al", 0.9963, 0.9735, 0.3251], ["Al", 0.2046, 0.524, 0.6582], ["Al", 0.7066, 0.7871, 0.3989], ["Al", 0.495, 0.5869, 0.6954], ["Al", 0.5134, 0.0547, 0.3265], ["O", 0.4085, 0.0644, 0.8171], ["Al", 0.8775, 0.039, 0.5467], ["O", 0.0427, 0.4215, 0.6841], ["Al", 0.7829, 0.7841, 0.7638], ["O", 0.5812, 0.2445, 0.3365], ["Al", 0.5908, 0.6328, 0.2849], ["Al", 0.9124, 0.4653, 0.6914], ["O", 0.8895, 0.465, 0.7632], ["O", 0.6633, 0.8862, 0.445], ["O", 0.1175, 0.8453, 0.5689], ["Al", 0.2616, 0.0761, 0.849], ["O", 0.0835, 0.3676, 0.3319], ["O", 0.8726, 0.4302, 0.3158], ["O", 0.3869, 0.8604, 0.75], ["Al", 0.992, 0.9728, 0.4459], ["Al", 0.0916, 0.8061, 0.5032], ["Ti", 0.5405, 0.2412, 0.4181], ["O", 0.4153, 0.4925, 0.3111], ["O", 0.9857, 0.6502, 0.6731], ["Al", 0.9603, 0.6261, 0.8011], ["O", 0.5989, 0.998, 0.2664], ["O", 0.6583, 0.1428, 0.5795], ["O", 0.7022, 0.3656, 0.8503], ["Al", 0.1541, 0.5033, 0.85], ["Al", 0.2489, 0.0027, 0.3974], ["Al", 0.7121, 0.9543, 0.305], ["O", 0.4366, 0.8175, 0.5512], ["O", 0.2925, 0.4132, 0.4148], ["O", 0.5885, 0.4268, 0.5766], ["Al", 0.9497, 0.3828, 0.3683], ["O", 0.6524, 0.0277, 0.3573], ["O", 0.5517, 0.3264, 0.7719], ["O", 0.0073, 0.1956, 0.7521], ["Ti", 0.2763, 0.4885, 0.3559], ["O", 0.7271, 0.4283, 0.4023], ["O", 0.7529, 0.1366, 0.6955], ["O", 0.8819, 0.912, 0.5024], ["O", 0.1042, 0.0234, 0.818], ["O", 0.23, 0.9002, 0.8728], ["O", 0.1105, 0.7729, 0.7762], ["Al", 0.1836, 0.6847, 0.4091], ["O", 0.8717, 0.2243, 0.4054], ["O", 0.3082, 0.6568, 0.3744], ["Al", 0.6847, 0.789, 0.5031], ["O", 0.0822, 0.391, 0.5034], ["O", 0.5109, 0.6868, 0.6371], ["O", 0.3162, 0.2371, 0.8775], ["Ti", 0.0168, 0.5332, 0.5058], ["O", 0.1735, 0.8157, 0.3711], ["Al", 0.7539, 0.5281, 0.4626], ["Al", 0.6067, 0.3843, 0.6394], ["O", 0.7336, 0.7676, 0.2457], ["Al", 0.3587, 0.8657, 0.6833], ["O", 0.9529, 0.8752, 0.7272], ["O", 0.5131, 0.9707, 0.6478], ["O", 0.4193, 0.2381, 0.2467], ["O", 0.9863, 0.3241, 0.8579], ["Al", 0.726, 0.225, 0.5189], ["O", 0.6334, 0.7764, 0.3347], ["Al", 0.0308, 0.2515, 0.2728], ["O", 0.2596, 0.2281, 0.7329], ["Al", 0.1871, 0.3381, 0.7439], ["O", 0.8714, 0.5732, 0.224], ["O", 0.89, 0.9063, 0.3856], ["O", 0.8194, 0.4004, 0.5025], ["O", 0.5663, 0.3921, 0.4726], ["O", 0.5288, 0.6245, 0.5276], ["O", 0.8194, 0.9593, 0.7807], ["O", 0.807, 0.6476, 0.802], ["O", 0.3503, 0.1861, 0.4291], ["O", 0.7364, 0.1841, 0.8016], ["O", 0.6166, 0.6841, 0.742], ["O", 0.0367, 0.5128, 0.4146], ["Al", 0.0658, 0.8099, 0.7118], ["O", 0.4252, 0.0371, 0.389], ["Al", 0.9798, 0.2505, 0.4612], ["Al", 0.0124, 0.0376, 0.7668], ["O", 0.7044, 0.909, 0.5635], ["O", 0.9067, 0.0629, 0.2956], ["Al", 0.8587, 0.3638, 0.8275], ["O", 0.826, 0.137, 0.4993], ["O", 0.704, 0.6719, 0.4484], ["O", 0.0526, 0.5775, 0.5727], ["O", 0.0738, 0.1603, 0.4506], ["O", 0.4999, 0.2069, 0.6687], ["Ti", 0.9785, 0.5066, 0.251], ["O", 0.1607, 0.0558, 0.3522], ["Al", 0.7135, 0.4235, 0.3331], ["Al", 0.6399, 0.1639, 0.6565], ["O", 0.0087, 0.5462, 0.8518], ["O", 0.1338, 0.6664, 0.2718], ["Al", 0.4953, 0.4427, 0.5264], ["Al", 0.7013, 0.0624, 0.4262], ["Al", 0.5756, 0.9541, 0.5859], ["Ti", 0.4155, 0.6589, 0.5783], ["O", 0.9709, 0.3424, 0.2325], ["Al", 0.3628, 0.3603, 0.2545], ["Al", 0.8425, 0.6972, 0.2579], ["O", 0.2284, 0.4158, 0.8085], ["O", 0.1851, 0.2677, 0.252], ["Al", 0.5829, 0.2055, 0.8097], ["Al", 0.3459, 0.4001, 0.8575], ["O", 0.2515, 0.4773, 0.5952], ["Al", 0.2626, 0.2697, 0.4524], ["O", 0.2856, 0.6911, 0.8332], ["Al", 0.4313, 0.2772, 0.7174], ["H", 0.5721, 0.9811, 0.2291], ["H", 0.5492, 0.5364, 0.1914], ["H", 0.5037, 0.2659, 0.2266], ["H", 0.3466, 0.0602, 0.2676], ["H", 0.3332, 0.564, 0.9221], ["H", 0.3598, 0.6899, 0.8125], ["H", 0.1426, 0.833, 0.8892], ["H", 0.991, 0.2402, 0.8509]]}, "structure_after_r2scan": {"lattice_angstrom": [[10.97, 0.0, 0.0], [-5.485, 9.5, 0.0], [0.0, 0.0, 24.946]], "sites_fractional": [["W", 0.1717, 0.7163, 0.0581], ["S", 0.839, 0.3816, 0.9938], ["S", 0.8375, 0.3812, 0.1197], ["W", 0.3384, 0.0484, 0.0569], ["S", 0.0061, 0.7152, 0.9939], ["S", 0.0045, 0.717, 0.1196], ["W", 0.1711, 0.2139, 0.0568], ["S", 0.8379, 0.8815, 0.9934], ["S", 0.8385, 0.882, 0.1193], ["W", 0.3375, 0.5478, 0.058], ["S", 0.0055, 0.2158, 0.9937], ["S", 0.0046, 0.2133, 0.1198], ["W", 0.5048, 0.8817, 0.0572], ["S", 0.17, 0.5498, 0.9963], ["S", 0.1701, 0.548, 0.1212], ["W", 0.5053, 0.3812, 0.057], ["S", 0.1722, 0.0484, 0.9936], ["S", 0.1711, 0.0477, 0.1198], ["W", 0.6717, 0.7152, 0.0566], ["S", 0.3392, 0.3817, 0.9952], ["S", 0.3366, 0.3789, 0.1198], ["W", 0.8386, 0.0483, 0.0565], ["S", 0.5031, 0.7138, 0.9944], ["S", 0.5058, 0.7158, 0.1201], ["W", 0.6718, 0.215, 0.0566], ["S", 0.3381, 0.8811, 0.9945], ["S", 0.3394, 0.8831, 0.1206], ["W", 0.8391, 0.5485, 0.0567], ["S", 0.5049, 0.2149, 0.9936], ["S", 0.5059, 0.2148, 0.1196], ["W", 0.005, 0.8822, 0.0563], ["S", 0.6718, 0.5479, 0.9938], ["S", 0.6729, 0.5491, 0.1193], ["W", 0.0041, 0.3808, 0.0576], ["S", 0.6711, 0.0478, 0.9938], ["S", 0.6725, 0.0487, 0.1197], ["O", 0.1293, 0.9322, 0.4552], ["Al", 0.8096, 0.107, 0.756], ["O", 0.6173, 0.1431, 0.4604], ["O", 0.7541, 0.3631, 0.6542], ["Al", 0.6406, 0.4742, 0.8185], ["Al", 0.1636, 0.8161, 0.3013], ["O", 0.0276, 0.1617, 0.5732], ["O", 0.3391, 0.9673, 0.2857], ["O", 0.709, 0.5586, 0.3048], ["O", 0.5191, 0.4396, 0.6824], ["O", 0.3046, 0.4918, 0.7059], ["O", 0.2074, 0.8841, 0.6705], ["Al", 0.1168, 0.73, 0.618], ["O", 0.9257, 0.6448, 0.4852], ["O", 0.5194, 0.5077, 0.8469], ["O", 0.2689, 0.4858, 0.9004], ["O", 0.3058, 0.3261, 0.5197], ["O", 0.1807, 0.7085, 0.4785], ["Al", 0.159, 0.3244, 0.5544], ["Al", 0.2876, 0.8523, 0.8066], ["O", 0.0037, 0.8262, 0.2867], ["O", 0.4904, 0.522, 0.2247], ["O", 0.2623, 0.6974, 0.643], ["Al", 0.996, 0.965, 0.3248], ["Al", 0.2017, 0.5194, 0.6582], ["Al", 0.7061, 0.7795, 0.3988], ["Al", 0.4922, 0.582, 0.6947], ["Al", 0.5126, 0.0466, 0.3273], ["O", 0.4072, 0.0623, 0.818], ["Al", 0.8765, 0.0307, 0.5467], ["O", 0.0393, 0.4176, 0.6836], ["Al", 0.7787, 0.7795, 0.7642], ["O", 0.5809, 0.2353, 0.3373], ["Al", 0.5933, 0.6274, 0.2845], ["Al", 0.9094, 0.4609, 0.6917], ["O", 0.8865, 0.4602, 0.7635], ["O", 0.6621, 0.8776, 0.4451], ["O", 0.1132, 0.8381, 0.5685], ["Al", 0.2603, 0.0746, 0.849], ["O", 0.0845, 0.3612, 0.3313], ["O", 0.8715, 0.4212, 0.3161], ["O", 0.3825, 0.8582, 0.7501], ["Al", 0.9916, 0.9653, 0.4459], ["Al", 0.0908, 0.7979, 0.5028], ["Ti", 0.5393, 0.2335, 0.4184], ["O", 0.42, 0.4844, 0.3135], ["O", 0.9809, 0.6456, 0.6731], ["Al", 0.9564, 0.6215, 0.801], ["O", 0.598, 0.9918, 0.2678], ["O", 0.6594, 0.1354, 0.5802], ["O", 0.7001, 0.3623, 0.8512], ["Al", 0.1521, 0.5007, 0.8501], ["Al", 0.2482, 0.9954, 0.3974], ["Al", 0.7129, 0.951, 0.3062], ["O", 0.4354, 0.8118, 0.5511], ["O", 0.2875, 0.4048, 0.4156], ["O", 0.5889, 0.4231, 0.577], ["Al", 0.9511, 0.3752, 0.3679], ["O", 0.6517, 0.0203, 0.3587], ["O", 0.5513, 0.323, 0.7725], ["O", 0.0051, 0.1906, 0.7523], ["Ti", 0.2773, 0.4815, 0.3561], ["O", 0.724, 0.4202, 0.4023], ["O", 0.7485, 0.1288, 0.6968], ["O", 0.881, 0.9041, 0.5024], ["O", 0.1024, 0.0209, 0.8182], ["O", 0.2248, 0.8967, 0.8722], ["O", 0.1061, 0.768, 0.7759], ["Al", 0.184, 0.6766, 0.4094], ["O", 0.872, 0.2177, 0.4053], ["O", 0.3098, 0.6498, 0.3748], ["Al", 0.6839, 0.781, 0.503], ["O", 0.0805, 0.3831, 0.5037], ["O", 0.5071, 0.6804, 0.6357], ["O", 0.3128, 0.2348, 0.8785], ["Ti", 0.0152, 0.5251, 0.506], ["O", 0.1738, 0.8075, 0.3714], ["Al", 0.7529, 0.52, 0.4627], ["Al", 0.6056, 0.3791, 0.6397], ["O", 0.7357, 0.7568, 0.2441], ["Al", 0.3544, 0.861, 0.6833], ["O", 0.9484, 0.8709, 0.7274], ["O", 0.5094, 0.9644, 0.6478], ["O", 0.4265, 0.2386, 0.2473], ["O", 0.985, 0.3217, 0.8591], ["Al", 0.725, 0.2175, 0.5194], ["O", 0.636, 0.7713, 0.3339], ["Al", 0.0323, 0.2441, 0.2726], ["O", 0.2606, 0.2256, 0.7334], ["Al", 0.186, 0.3326, 0.7444], ["O", 0.8745, 0.565, 0.2233], ["O", 0.8897, 0.8991, 0.3856], ["O", 0.8178, 0.3928, 0.5024], ["O", 0.5646, 0.3839, 0.4729], ["O", 0.5276, 0.6176, 0.527], ["O", 0.8159, 0.9545, 0.7824], ["O", 0.8028, 0.643, 0.8019], ["O", 0.3489, 0.179, 0.429], ["O", 0.7351, 0.1808, 0.8029], ["O", 0.6144, 0.6845, 0.7402], ["O", 0.0371, 0.5053, 0.4143], ["Al", 0.0619, 0.8061, 0.7117], ["O", 0.4243, 0.0294, 0.3897], ["Al", 0.9798, 0.2433, 0.4611], ["Al", 0.0071, 0.0318, 0.7678], ["O", 0.7033, 0.9013, 0.5636], ["O", 0.9068, 0.0561, 0.2957], ["Al", 0.8571, 0.3606, 0.8286], ["O", 0.8248, 0.129, 0.4988], ["O", 0.7038, 0.6641, 0.4481], ["O", 0.0496, 0.571, 0.5727], ["O", 0.0732, 0.1525, 0.4512], ["O", 0.499, 0.2023, 0.6693], ["Ti", 0.9791, 0.4975, 0.2514], ["O", 0.1599, 0.0479, 0.3522], ["Al", 0.7123, 0.4144, 0.3331], ["Al", 0.6379, 0.1574, 0.657], ["O", 0.0062, 0.5433, 0.8518], ["O", 0.1341, 0.656, 0.2733], ["Al", 0.4943, 0.4358, 0.5265], ["Al", 0.7013, 0.0551, 0.4275], ["Al", 0.5749, 0.9459, 0.5869], ["Ti", 0.4122, 0.6514, 0.5768], ["O", 0.9696, 0.3327, 0.2325], ["Al", 0.3654, 0.3565, 0.2561], ["Al", 0.8439, 0.6875, 0.2573], ["O", 0.2254, 0.412, 0.8085], ["O", 0.1878, 0.2623, 0.2525], ["Al", 0.5819, 0.2023, 0.8108], ["Al", 0.3429, 0.3974, 0.8576], ["O", 0.2482, 0.4713, 0.5955], ["Al", 0.2617, 0.2622, 0.453], ["O", 0.2824, 0.6881, 0.833], ["Al", 0.4315, 0.2737, 0.7179], ["H", 0.568, 0.9733, 0.231], ["H", 0.5425, 0.5384, 0.1918], ["H", 0.5063, 0.2647, 0.2244], ["H", 0.3452, 0.0512, 0.2682], ["H", 0.3381, 0.5713, 0.9175], ["H", 0.3578, 0.6885, 0.8124], ["H", 0.1336, 0.8303, 0.8863], ["H", 0.9892, 0.2373, 0.853]]}, "definitions": "The barrier for holes is the channel's valence edge less the insulator's, and that for electrons is the insulator's conduction edge less the channel's. By our own rule, the glass's valence edge passes over one filled level for every 20 anions, which in oxides usually puts it 0.2 to 0.7 eV under the highest, and with nitrogen can put it further. Its conduction edge passes over up to as many empty levels that are spread over fewer than ten atoms.", "run_times": ["r²SCAN and HSE06 on the channel in our DFT code, 2 runs (3 to 12 atoms): 22 to 28 s each on 16 vCPUs (AMD EPYC, Intel Xeon).", "melt, quench and vibrations of the glass with PET-MAD, 6 runs (125 atoms): 1,057 to 2,979 s each on 4 vCPUs (AMD EPYC, Intel Xeon).", "r²SCAN relaxation of the glass in our DFT code, 6 runs (125 atoms): 115 to 722 s each on 16 vCPUs (AMD EPYC, Intel Xeon).", "levels of the glass in our DFT code, once with HSE06 and twice with dielectric-dependent PBE0, 6 runs (125 atoms): 191 to 329 s each on 16 vCPUs (AMD EPYC).", "melt and quench of the film with PET-MAD, 16 runs (142 atoms): 2,288 to 2,883 s each on 4 vCPUs (AMD EPYC).", "relaxation of the sheet on the film with PET-MAD and D3, 16 runs (178 atoms): 428 to 734 s each on 4 vCPUs (AMD EPYC).", "r²SCAN+rVV10 relaxation of the stack in our DFT code, 16 runs (178 atoms): 55 to 167 s each on 16 vCPUs (AMD EPYC, Intel Xeon)."]}